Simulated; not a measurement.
{"series": "Core levels of the products of the adsorption of GeH4 on the close-packed faces of bare metals", "what_changes": "the metal", "about": "These values are gathered from the members' own records, and the series may have further members that aren't given here. A pair of members is compared in the methods that have both. The methods disagree on it if two put it in opposite orders, each by more than any stated margin, and it's otherwise too close to tell if one is within that margin. Signs are counted likewise. A percentage is null where the mean size is within the margin. Agreement between methods doesn't show that they're right.", "quantities": [{"quantity": "Ge 3d5/2 binding energy from the Fermi level, in eV", "methods_and_checks": ["Plane-wave PAW DFT in VASP 6.6.1, as the difference of total energies with and without a core hole, corrected on a surface for the hole's periodic images. Each functional takes the same structure, which r²SCAN+rVV10 in our DFT code relaxed, mostly from a learned potential's proposal. Each element's binding energies are tied to one measured line, so the functionals' agreement on their size shows little, and it's their changes between members that test them. The runs have a frozen core, and on our test molecules r²SCAN's 2p shifts of Al, Si, P and S were on average 6 to 7% larger than all-electron PySCF's, by up to 0.6 eV, and some metals' were off by as large a share or more. A small shift whose initial- and final-state parts nearly cancel can be off by a larger one. A member with unlike atoms of an element gives the sort that its note names. Unless the quantity names an element, that atom can be of another element from one member to the next, as the one that binds comes first. Outside metals each face has its own zero, its vacuum level, so a change of binding energy between faces includes that of their potentials, and spectra wouldn't show it as it stands. Members can differ in their site and coverage, and their own records have the known errors."], "members": [{"member": "bare Co(0001)", "note": "3d5/2 of Ge in GeH, bonded to H, and to 3 Co of the surface; its sort is unchecked against measurements", "r²SCAN": 28.88, "RPBE": 29.03, "PBEsol": 29.03}, {"member": "bare Cu(111)", "note": "3d5/2 of Ge in GeH3, bonded to 3 H, and to 3 Cu of the surface; its sort is unchecked against measurements", "r²SCAN": 29.29, "RPBE": 29.39, "PBEsol": 29.34}, {"member": "bare Mo(110)", "note": "3d5/2 of Ge in GeH, bonded to H, and to 4 Mo of the surface; its sort is unchecked against measurements", "r²SCAN": 28.39, "RPBE": 28.57, "PBEsol": 28.58}, {"member": "bare Ru(0001)", "note": "3d5/2 of Ge in GeH, bonded to H, and to 3 Ru of the surface; its sort is unchecked against measurements", "r²SCAN": 28.63, "RPBE": 28.79, "PBEsol": 28.8}, {"member": "bare Rh(111)", "note": "3d5/2 of Ge in GeH, bonded to H, and to 3 Rh of the surface; its sort is unchecked against measurements", "r²SCAN": 28.86, "RPBE": 29.02, "PBEsol": 29.02}, {"member": "bare Pd(111)", "note": "3d5/2 of Ge in GeH, bonded to H, and to 3 Pd of the surface; its sort is unchecked against measurements", "r²SCAN": 29.15, "RPBE": 29.3, "PBEsol": 29.29}, {"member": "bare Ta(110)", "note": "3d5/2 of Ge in GeH, bonded to H, and to 4 Ta of the surface; its sort is unchecked against measurements", "r²SCAN": 28.04, "RPBE": 28.25, "PBEsol": 28.27}, {"member": "bare W(110)", "note": "3d5/2 of Ge in GeH, bonded to H, and to 4 W of the surface; its sort is unchecked against measurements", "r²SCAN": 28.47, "RPBE": 28.64, "PBEsol": 28.66}, {"member": "bare Ir(111)", "note": "3d5/2 of Ge in GeH, bonded to H, and to 3 Ir of the surface; its sort is unchecked against measurements", "r²SCAN": 29.31, "RPBE": 29.43, "PBEsol": 29.42}, {"member": "bare Pt(111)", "note": "3d5/2 of Ge in GeH, bonded to H, and to 3 Pt of the surface; its sort is unchecked against measurements", "r²SCAN": 29.41, "RPBE": 29.52, "PBEsol": 29.51}], "agreement": {"margin": 0.1, "all methods": {"on_each_member's_sign": {"agree": 10, "disagree": 0}, "on_each_pair's_order": {"agree": 40, "disagree": 0, "too_close_to_tell": 5}}, "RPBE against r²SCAN": {"on_each_member's_sign": {"agree": 10, "disagree": 0}, "on_each_pair's_order": {"agree": 40, "disagree": 0, "too_close_to_tell": 5}, "mean_difference": 0.151, "mean_absolute_difference_as_percent_of_the_mean_size": 0.5, "mean_absolute_difference_in_changes_between_members_as_percent_of_their_mean_size": 7.2}, "PBEsol against r²SCAN": {"on_each_member's_sign": {"agree": 10, "disagree": 0}, "on_each_pair's_order": {"agree": 40, "disagree": 0, "too_close_to_tell": 5}, "mean_difference": 0.149, "mean_absolute_difference_as_percent_of_the_mean_size": 0.5, "mean_absolute_difference_in_changes_between_members_as_percent_of_their_mean_size": 11.2}}}, {"quantity": "shift from free GeH4's Ge bonded to 4 H, in eV", "methods_and_checks": ["Plane-wave PAW DFT in VASP 6.6.1, as the difference of total energies with and without a core hole, corrected on a surface for the hole's periodic images. Each functional takes the same structure, which r²SCAN+rVV10 in our DFT code relaxed, mostly from a learned potential's proposal. Each element's binding energies are tied to one measured line, so the functionals' agreement on their size shows little, and it's their changes between members that test them. The runs have a frozen core, and on our test molecules r²SCAN's 2p shifts of Al, Si, P and S were on average 6 to 7% larger than all-electron PySCF's, by up to 0.6 eV, and some metals' were off by as large a share or more. A small shift whose initial- and final-state parts nearly cancel can be off by a larger one. A member with unlike atoms of an element gives the sort that its note names. Unless the quantity names an element, that atom can be of another element from one member to the next, as the one that binds comes first. Outside metals each face has its own zero, its vacuum level, so a change of binding energy between faces includes that of their potentials, and spectra wouldn't show it as it stands. Members can differ in their site and coverage, and their own records have the known errors."], "members": [{"member": "bare Co(0001)", "note": "3d5/2 of Ge in GeH, bonded to H, and to 3 Co of the surface; counted from free GeH4's Ge bonded to 4 H; its sort is unchecked against measurements", "r²SCAN": -2.95, "RPBE": -3.04, "PBEsol": -2.72}, {"member": "bare Cu(111)", "note": "3d5/2 of Ge in GeH3, bonded to 3 H, and to 3 Cu of the surface; counted from free GeH4's Ge bonded to 4 H; its sort is unchecked against measurements", "r²SCAN": -2.71, "RPBE": -2.85, "PBEsol": -2.59}, {"member": "bare Mo(110)", "note": "3d5/2 of Ge in GeH, bonded to H, and to 4 Mo of the surface; counted from free GeH4's Ge bonded to 4 H; its sort is unchecked against measurements", "r²SCAN": -3.83, "RPBE": -3.84, "PBEsol": -3.53}, {"member": "bare Ru(0001)", "note": "3d5/2 of Ge in GeH, bonded to H, and to 3 Ru of the surface; counted from free GeH4's Ge bonded to 4 H; its sort is unchecked against measurements", "r²SCAN": -3.17, "RPBE": -3.19, "PBEsol": -2.88}, {"member": "bare Rh(111)", "note": "3d5/2 of Ge in GeH, bonded to H, and to 3 Rh of the surface; counted from free GeH4's Ge bonded to 4 H; its sort is unchecked against measurements", "r²SCAN": -2.85, "RPBE": -2.86, "PBEsol": -2.54}, {"member": "bare Pd(111)", "note": "3d5/2 of Ge in GeH, bonded to H, and to 3 Pd of the surface; counted from free GeH4's Ge bonded to 4 H; its sort is unchecked against measurements", "r²SCAN": -2.42, "RPBE": -2.48, "PBEsol": -2.17}, {"member": "bare Ta(110)", "note": "3d5/2 of Ge in GeH, bonded to H, and to 4 Ta of the surface; counted from free GeH4's Ge bonded to 4 H; its sort is unchecked against measurements", "r²SCAN": -3.92, "RPBE": -3.95, "PBEsol": -3.7}, {"member": "bare W(110)", "note": "3d5/2 of Ge in GeH, bonded to H, and to 4 W of the surface; counted from free GeH4's Ge bonded to 4 H; its sort is unchecked against measurements", "r²SCAN": -3.46, "RPBE": -3.52, "PBEsol": -3.27}, {"member": "bare Ir(111)", "note": "3d5/2 of Ge in GeH, bonded to H, and to 3 Ir of the surface; counted from free GeH4's Ge bonded to 4 H; its sort is unchecked against measurements", "r²SCAN": -1.98, "RPBE": -2.07, "PBEsol": -1.78}, {"member": "bare Pt(111)", "note": "3d5/2 of Ge in GeH, bonded to H, and to 3 Pt of the surface; counted from free GeH4's Ge bonded to 4 H; its sort is unchecked against measurements", "r²SCAN": -1.66, "RPBE": -1.8, "PBEsol": -1.51}], "agreement": {"margin": 0.1, "all methods": {"on_each_member's_sign": {"agree": 10, "disagree": 0}, "on_each_pair's_order": {"agree": 42, "disagree": 0, "too_close_to_tell": 3}}, "RPBE against r²SCAN": {"on_each_member's_sign": {"agree": 10, "disagree": 0}, "on_each_pair's_order": {"agree": 42, "disagree": 0, "too_close_to_tell": 3}, "mean_difference": -0.065, "mean_absolute_difference_as_percent_of_the_mean_size": 2.2, "mean_absolute_difference_in_changes_between_members_as_percent_of_their_mean_size": 6.5}, "PBEsol against r²SCAN": {"on_each_member's_sign": {"agree": 10, "disagree": 0}, "on_each_pair's_order": {"agree": 42, "disagree": 0, "too_close_to_tell": 3}, "mean_difference": 0.226, "mean_absolute_difference_as_percent_of_the_mean_size": 7.8, "mean_absolute_difference_in_changes_between_members_as_percent_of_their_mean_size": 8.6}}}, {"quantity": "shift from the substrate's own line, of a surface atom that the species has changed, in eV", "methods_and_checks": ["Plane-wave PAW DFT in VASP 6.6.1, as the difference of total energies with and without a core hole, corrected on a surface for the hole's periodic images. Each functional takes the same structure, which r²SCAN+rVV10 in our DFT code relaxed, mostly from a learned potential's proposal. Each element's binding energies are tied to one measured line, so the functionals' agreement on their size shows little, and it's their changes between members that test them. The runs have a frozen core, and on our test molecules r²SCAN's 2p shifts of Al, Si, P and S were on average 6 to 7% larger than all-electron PySCF's, by up to 0.6 eV, and some metals' were off by as large a share or more. A small shift whose initial- and final-state parts nearly cancel can be off by a larger one. A member with unlike atoms of an element gives the sort that its note names. Unless the quantity names an element, that atom can be of another element from one member to the next, as the one that binds comes first. Outside metals each face has its own zero, its vacuum level, so a change of binding energy between faces includes that of their potentials, and spectra wouldn't show it as it stands. Members can differ in their site and coverage, and their own records have the known errors."], "members": [{"member": "bare Co(0001)", "note": "2p3/2 of surface Co bonded to H and 9 Co, and to Ge of the species; its own record has a doubt; its sort is unchecked against measurements", "r²SCAN": -0.04, "RPBE": -0.1, "PBEsol": -0.12}, {"member": "bare Cu(111)", "note": "2p3/2 of surface Cu bonded to 9 Cu, and to Ge of the species; its sort is unchecked against measurements", "r²SCAN": -0.1, "RPBE": -0.09, "PBEsol": -0.1}, {"member": "bare Mo(110)", "note": "3d5/2 of surface Mo bonded to H and 10 Mo, and to Ge of the species; its sort is unchecked against measurements", "r²SCAN": -0.18, "RPBE": -0.2, "PBEsol": -0.21}, {"member": "bare Ru(0001)", "note": "3d5/2 of surface Ru bonded to H and 9 Ru, and to Ge of the species; its sort is unchecked against measurements", "r²SCAN": -0.33, "RPBE": -0.33, "PBEsol": -0.33}, {"member": "bare Rh(111)", "note": "3d5/2 of surface Rh bonded to H and 9 Rh, and to Ge of the species; its sort is unchecked against measurements", "r²SCAN": -0.18, "RPBE": -0.21, "PBEsol": -0.24}, {"member": "bare Pd(111)", "note": "3d5/2 of surface Pd bonded to H and 9 Pd, and to Ge of the species; its sort is unchecked against measurements", "r²SCAN": 0.87, "RPBE": 0.78, "PBEsol": 0.73}, {"member": "bare Ta(110)", "note": "4f7/2 of surface Ta bonded to H and 10 Ta, and to Ge of the species; its sort is unchecked against measurements", "r²SCAN": 0.36, "RPBE": 0.32, "PBEsol": 0.32}, {"member": "bare W(110)", "note": "4f7/2 of surface W bonded to H and 10 W, and to Ge of the species; its sort is unchecked against measurements", "r²SCAN": -0.22, "RPBE": -0.22, "PBEsol": -0.22}, {"member": "bare Ir(111)", "note": "4f7/2 of surface Ir bonded to H and 9 Ir, and to Ge of the species; its sort is unchecked against measurements", "r²SCAN": -0.32, "RPBE": -0.32, "PBEsol": -0.33}, {"member": "bare Pt(111)", "note": "4f7/2 of surface Pt bonded to H and 9 Pt, and to Ge of the species; its sort is unchecked against measurements", "r²SCAN": 0.51, "RPBE": 0.44, "PBEsol": 0.4}], "agreement": {"margin": 0.1, "all methods": {"on_each_member's_sign": {"agree": 8, "disagree": 0, "too_close_to_tell": 2}, "on_each_pair's_order": {"agree": 32, "disagree": 0, "too_close_to_tell": 13}}, "RPBE against r²SCAN": {"on_each_member's_sign": {"agree": 8, "disagree": 0, "too_close_to_tell": 2}, "on_each_pair's_order": {"agree": 36, "disagree": 0, "too_close_to_tell": 9}, "mean_difference": -0.03, "mean_absolute_difference_as_percent_of_the_mean_size": 10.3, "mean_absolute_difference_in_changes_between_members_as_percent_of_their_mean_size": 9.1}, "PBEsol against r²SCAN": {"on_each_member's_sign": {"agree": 8, "disagree": 0, "too_close_to_tell": 2}, "on_each_pair's_order": {"agree": 32, "disagree": 0, "too_close_to_tell": 13}, "mean_difference": -0.047, "mean_absolute_difference_as_percent_of_the_mean_size": 15.1, "mean_absolute_difference_in_changes_between_members_as_percent_of_their_mean_size": 12.9}}}]}